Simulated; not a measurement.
{"formula": "CoGeTe", "space_group": "Pbca", "property": "elastic stiffness", "method": {"name": "r²SCAN, from the stresses under strains of about 1% with the atoms relaxed, at 0 K", "program": "dft", "known_error": "In our tests of r²SCAN on semiconductors and insulators without moments, the bulk modulus was typically 6% from the measured one (167 crystals), and the shear modulus 4%, mostly too high (57). The strained cells have tetrahedra with Blöchl's correction."}, "notes": ["The constants are the independent ones, in Voigt's notation, with x along a and y in the plane of a and b.", "The first three moduli are a polycrystal's, as Hill's means of Reuss's and Voigt's bounds, and they give the sound speeds and the Debye temperature. The hydrostatic bulk modulus is a single crystal's, in the limit of zero pressure. The minimum conductivity is Cahill's estimate of what vibrations alone would carry in the same solid fully disordered, at high temperature, and isn't the crystal's.", "An elastically stable crystal can still have unstable vibrations.", "The values leave out spin–orbit coupling."], "caution": "The crystal's structure or ground state is in some doubt; see the notes after the results.", "structure": {"cell": {"a": 6.168, "b": 6.208, "c": 11.128}, "sites": [["Co", "8c", 0, 0.1105, 0.1108], ["Ge", "8c", 0.1631, 0.2256, 0.9315], ["Te", "8c", 0.1184, 0.0093, 0.6755]], "relaxed_in": "r²SCAN", "starting_structure": "a calculated one from the Materials Project"}, "values": {"bulk_modulus_GPa": 111, "shear_modulus_GPa": 87.0, "young_modulus_GPa": 207, "poisson_ratio": 0.19, "elastically_stable": true, "elastic_constants_GPa": {"C11": 266, "C12": 48.4, "C13": 41.0, "C22": 244, "C23": 53.0, "C33": 211, "C44": 78.3, "C55": 73.2, "C66": 94.4}, "density_g_per_cm3": 8.08, "hydrostatic_bulk_modulus_GPa": 111, "bulk_modulus_bounds_GPa": [111, 112], "shear_modulus_bounds_GPa": [86.2, 87.8], "universal_anisotropy_index": 0.1, "bulk_over_shear_modulus": 1.28, "young_moduli_along_x_y_z_GPa": [252, 225, 196], "linear_compressibilities_along_x_y_z_per_TPa": [2.71, 2.8, 3.51], "longitudinal_sound_speed_km_per_s": 5.3, "transverse_sound_speed_km_per_s": 3.28, "mean_sound_speed_km_per_s": 3.62, "debye_temperature_K": 413, "minimum_lattice_thermal_conductivity_W_per_m_K": 0.97}, "ground_state": {"method": "r²SCAN", "program": "dft", "energy_above_hull_meV_per_atom": 18, "magnetic_order": "none"}, "notes_on_the_results": {"notes": ["The remaining notes are on the crystal's structure and ground state.", "The ground state's band edges weren't searched for again with spin–orbit coupling, so its gap with that may be too wide.", "In r²SCAN, a gap as narrow as this crystal's is often half the real one, or less."]}, "run_times": {"this_property": ["r²SCAN relaxation in a fixed cell for the elastic constants, 6 runs (24 atoms, 660 k-points): from 99 s to 2.2 min (both of those: 4 steps) on 16 vCPUs (AMD EPYC), summing to 12 min."]}}